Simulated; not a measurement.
{"formula": "Mn5Al", "space_group": "C2/m", "property": "orbital make-up of the electronic states", "method": {"name": "r²SCAN, with Löwdin's projections of the states", "program": "our DFT code", "known_error": "In our tests on 61 crystals, our DFT code and VASP agreed within 0.05 eV on a centre and 1 point on a share nine times in ten, but another choice of orbitals often changes a share by 10 to 60% of itself, and typically moves a centre by 0.1 eV, or by 0.3 for an early metal's d and 0.7 for a metal's p."}, "notes": ["Our DFT code projects the states on free atoms' orbitals, made orthogonal by Löwdin's method, and our own script averages over energy, so counts and shares are approximate.", "A shell's centre is the mean energy of the middle 80% of its filled states, over all its element's atoms, and its marks are the means around their 10% and 90% points. Its count includes its share of the bonds, so a formally empty shell has one too.", "Energies are from the Fermi level, and states are counted down to −12 eV, or −17 for Al 3p. A shell may have gaps between its marks, so its centre is a mean and needn't be a level. Weight in a distant band can pull a mark far out, and the centre too.", "Densities of states are of both spins, and are converged to about 5%, except beside narrow peaks and in dips. Those at the Fermi level are averaged over about 0.1 eV, so beside a steep edge they take in its tail.", "The rest of the states lies in shells that aren't named, such as most elements' outer s, or in no orbital, as between the atoms. Most metals' empty p shells aren't projected on, so their neighbours' counts and shares take in part of that weight.", "The remaining notes are on the crystal's structure and ground state.", "r²SCAN can give a metal moments that are too large, or that the real one lacks, and can choose the wrong order.", "r²SCAN's large moments on Mn made several metals' volumes over 5% too large in our tests."], "caution": "The crystal's structure or ground state is in some doubt; see the notes after the results.", "values": {"filled_shells": {"Mn 3d": {"electrons_per_atom": 5.6, "centre_eV": -3.45, "lower_mark_eV": -4.6, "upper_mark_eV": -1.3}, "Al 3p": {"electrons_per_atom": 3.1, "centre_eV": -3.46, "lower_mark_eV": -6.1, "upper_mark_eV": -0.9}}, "states_at_the_fermi_level_per_eV_per_atom": 0.52, "mean_states_per_eV_per_atom_in_ranges_from_the_fermi_level": {"−1.5 to 0 eV": 0.57, "−0.3 to 0 eV": 0.53, "0 to 0.3 eV": 0.66, "0 to 1.5 eV": 1.2}, "shares_at_the_fermi_level_percent": {"Mn 3d": 74, "Al 3p": 6, "the rest": 20}, "states_at_the_fermi_level_per_eV_per_atom_of_its_element": {"Mn 3d": 0.46, "Al 3p": 0.2}}, "structure": {"cell": {"a": 9.198, "b": 4.334, "c": 5.321, "beta": 125.44}, "sites": [["Mn", "2a", 0, 0, 0], ["Mn", "4i", 0.3364, 0, 0.622], ["Mn", "4i", 0.3296, 0, 0.1172], ["Al", "2c", 0, 0, 0.5]], "relaxed_in": "r²SCAN", "starting_structure": "a calculated one from the Alexandria database"}, "ground_state": {"method": "r²SCAN", "program": "our DFT code", "energy_above_hull_meV_per_atom": 8, "magnetic_order": "antiferromagnetic"}, "notes_on_the_results": {"notes": ["Within 1.5 eV of the Fermi level the density of states, per eV and atom and averaged over about 0.1 eV, is highest (1.79) at the upper end of that range. Within 1.5 eV of the Fermi level it is lowest (0.49) at −0.30 eV.", "The remaining notes are on the crystal's structure and ground state.", "The crystal's relaxation moved far from the starting structure."]}, "run_times": {"this_property": ["Our DFT code, r²SCAN single point with density of states (12 atoms, 280 k-points, 1,755-point k-mesh for the density of states, spin-polarised): 55 s on 16 vCPUs (AMD EPYC)."]}}